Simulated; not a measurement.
{"formula": "CuMnAsS4", "space_group": "Imma", "property": "orbital make-up of the electronic states", "method": {"name": "r²SCAN, with Löwdin's projections of the states", "program": "our DFT code", "known_error": "In our tests on 61 crystals, our DFT code and VASP agreed within 0.05 eV on a centre and 1 point on a share nine times in ten, but another choice of orbitals often changes a share by 10 to 60% of itself, and typically moves a centre by 0.1 eV, or by 0.3 for an early metal's d and 0.7 for a metal's p."}, "notes": ["Our DFT code projects the states on free atoms' orbitals, made orthogonal by Löwdin's method, and our own script averages over energy, so counts and shares are approximate.", "A shell's centre is the mean energy of the middle 80% of its filled states, over all its element's atoms, and its marks are the means around their 10% and 90% points. Its count includes its share of the bonds, so a formally empty shell has one too.", "Energies are from the Fermi level, and states are counted down to −12 eV, or −17 for As 4s, As 4p and S 3p. A shell may have gaps between its marks, so its centre is a mean and needn't be a level. Weight in a distant band can pull a mark far out, and the centre too.", "Densities of states are of both spins, and are converged to about 5%, except beside narrow peaks and in dips. Those at the Fermi level are averaged over about 0.1 eV, so beside a steep edge they take in its tail.", "The rest of the states lies in shells that aren't named, such as most elements' outer s, or in no orbital, as between the atoms. Most metals' empty p shells aren't projected on, so their neighbours' counts and shares take in part of that weight.", "The remaining notes are on the crystal's structure and ground state.", "Without a U, r²SCAN can turn an insulating sulfide or selenide with moments into a metal, as r²SCAN did GaV₄S₈ in our tests, though most such metals had no gap in HSE06 either.", "r²SCAN can give a metal moments that are too large, or that the real one lacks, and can choose the wrong order."], "structure": {"cell": {"a": 7.084, "b": 7.119, "c": 10.049}, "sites": [["Cu", "4e", 0, 0.25, 0.6216], ["Mn", "4a", 0, 0, 0], ["As", "4c", 0.25, 0.25, 0.25], ["S", "8h", 0, -0.0005, 0.7629], ["S", "8i", 0.2336, 0.25, 0.0022]], "relaxed_in": "r²SCAN", "starting_structure": "a calculated one from the Alexandria database"}, "values": {"filled_shells": {"Cu 3d": {"electrons_per_atom": 9.6, "centre_eV": -2.54, "lower_mark_eV": -4.3, "upper_mark_eV": -1.2}, "Mn 3d": {"electrons_per_atom": 5.3, "centre_eV": -3.63, "lower_mark_eV": -5.2, "upper_mark_eV": -1.5}, "As 4s": {"electrons_per_atom": 1.8, "centre_eV": -10.75, "lower_mark_eV": -15.7, "upper_mark_eV": -1.6}, "As 4p": {"electrons_per_atom": 2.6, "centre_eV": null, "lower_mark_eV": null, "upper_mark_eV": -2.5}, "S 3p": {"electrons_per_atom": 4.6, "centre_eV": -3.83, "lower_mark_eV": -6.4, "upper_mark_eV": -1.1}}, "states_at_the_fermi_level_per_eV_per_atom": 0.35, "mean_states_per_eV_per_atom_in_ranges_from_the_fermi_level": {"−1.5 to 0 eV": 0.5, "−0.3 to 0 eV": 0.3, "0 to 0.3 eV": 0.36, "0 to 1.5 eV": 0.35}, "shares_at_the_fermi_level_percent": {"S 3p": 59, "Mn 3d": 18, "Cu 3d": 9, "As 4s": 8, "As 4p": 2, "the rest": 6}, "states_at_the_fermi_level_per_eV_per_atom_of_its_element": {"Cu 3d": 0.21, "Mn 3d": 0.43, "As 4s": 0.19, "As 4p": 0.037, "S 3p": 0.35}}, "ground_state": {"method": "r²SCAN", "program": "our DFT code", "energy_above_hull_meV_per_atom": 58, "magnetic_order": "ferromagnetic"}, "notes_on_the_results": {"notes": ["Part of As 4p lies far down, among the s bands, which pull its lower mark down to −13.9 eV, and can pull its centre too, which comes out at −6.22 eV, so neither is given as a value.", "Within 1.5 eV of the Fermi level the density of states, per eV and atom and averaged over about 0.1 eV, is highest (0.80) at the lower end of that range. Within 1.5 eV of the Fermi level it is lowest (0.080) at +0.90 eV."]}, "run_times": {"this_property": ["Our DFT code, r²SCAN single point with density of states (14 atoms, 6×6×6 k-mesh, 12×12×12 k-mesh for the density of states, spin-polarised): 59 s on 16 vCPUs (AMD EPYC)."]}}